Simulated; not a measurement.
{"formula": "TiCuGa", "space_group": "P-6m2", "property": "a calculation that gave no result", "of": {"calculation": "magnetocrystalline anisotropy", "settings": {"functional": "r2SCAN", "self-consistent": false}}, "method": {"name": "magnetocrystalline anisotropy, for the crystal as relaxed in r²SCAN", "program": "dft"}, "caution": "The crystal's structure or ground state is in some doubt; see the notes after the results.", "structure": {"cell": {"a": 4.146, "c": 2.897}, "sites": [["Ti", "1a", 0, 0, 0], ["Cu", "1d", "1/3", "2/3", 0.5], ["Ga", "1f", "2/3", "1/3", 0.5]], "relaxed_in": "r²SCAN", "starting_structure": "a calculated one from the Alexandria database"}, "ground_state": {"method": "r²SCAN", "program": "dft", "energy_above_hull_meV_per_atom": 8, "magnetic_order": "antiferromagnetic"}, "notes_on_the_results": {"notes": ["The anisotropy is not settled, since the spins' response to spin–orbit coupling could not be solved.", "The remaining notes are on the crystal's structure and ground state.", "The crystal lies 8 meV per atom above another structure of this formula, one built by analogy with a form of HfCuGa, in space group P6_3/mmc.", "DFT often gives a metal weak moments that the real one lacks, so this one's may not be real."]}, "run_times": {"this_calculation": ["r²SCAN single point with force-theorem magnetic anisotropy, stopped by an error (6 atoms, 512 k-points, spin-polarised): 54 s on 16 vCPUs (Intel Xeon)."]}}